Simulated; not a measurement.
{"formula": "Ba2EuAlO5", "space_group": "P2_1", "property": "Mössbauer parameters", "of": {"nucleus": "151Eu"}, "method": {"name": "r²SCAN", "program": "dft", "known_error": "In our tests its isomer shifts missed 26 measured ones by 1.3 mm/s on average, of a range of 14."}, "notes": ["The parameters are for atoms at rest. Velocities are for the γ ray of 21.54 keV. The coupling is eQVzz, for the ground level's tabulated quadrupole moment Q of +903 mb (Stone, IAEA, INDC(NDS)-0833, 2021).", "The isomer shift is against EuF₃, from the density at the nucleus by a straight line that is fitted to the measured shifts of 26 sites. It spreads the shifts of Eu(II) about half as widely again as they are measured. For Eu(III) it has held only in oxides and a fluoride. Beside Cl and Br, r²SCAN left that ion partly divalent, and its shift 4 mm/s too low. We haven't compared this nucleus's calculated couplings with measured ones.", "Spin–orbit coupling is left out, which can move the gradients at and beside Eu. In our tests it moved some heavy elements' by next to nothing, and Bi's in Bi₂Se₃ by over half.", "The gradients are those of the magnetic state, whose order, uneven filling of the orbitals or slight distortion can give a site a gradient or an asymmetry that the structure's symmetry forbids.", "The remaining notes are on the crystal's structure and ground state.", "r²SCAN puts Eu's filled 4f levels too high, which narrows the gap of a compound of divalent Eu or closes it, and its volume can be 5% too small. It also binds trivalent Eu too weakly, by about 0.6 eV for each Eu atom beyond its usual error, in our test against measurement.", "Beside the open 4f shell of trivalent Ce, Eu or Yb, the gap in r²SCAN usually opens at the 4f levels, and was 4 to 8 times too narrow in our tests on five oxides.", "r²SCAN can choose the wrong magnetic order, or give one to a crystal that really has none."], "caution": "The crystal's structure or ground state is in some doubt; see the notes after the results.", "structure": {"cell": {"a": 7.279, "b": 6.063, "c": 7.483, "beta": 117.06}, "sites": [["Ba", "2a", 0.1267, 0.0003, 0.3912], ["Ba", "2a", 0.3239, 0.5, 0.1365], ["Eu", "2a", 0.3984, 0.5007, 0.6529], ["Al", "2a", 0.1655, 0.9962, 0.8409], ["O", "2a", 0.0982, 0.5064, 0.3358], ["O", "2a", 0.2269, 0.0083, 0.0968], ["O", "2a", 0.2582, 0.7466, 0.7884], ["O", "2a", 0.2804, 0.2215, 0.7783], ["O", "2a", 0.4949, 0.7638, 0.5055]], "relaxed_in": "r²SCAN", "starting_structure": "a guess, made by putting other elements into another crystal's structure, and relaxing or resizing it with learned potentials"}, "values": {"sites": {"Eu": {"isomer_shift_mm_per_s": 2.3, "quadrupole_coupling_mm_per_s": null}}}, "ground_state": {"method": "r²SCAN", "program": "dft", "energy_above_hull_meV_per_atom": 0, "magnetic_order": "ferromagnetic", "kind_of_order_is_decided_in_this_method": false}, "notes_on_the_results": {"notes": ["At Eu the calculation gives a quadrupole coupling eQVzz of +17.46 mm/s, from Vzz = +13.9 towards a neighbouring O and η = 0.67, with Vzz in 10²¹ V/m².", "No quadrupole coupling is given as a value, since the f shell isn't half full, and this calculation can't be relied on for which of its orbitals are filled.", "No hyperfine field is given, since in our tests at Eu and Gd its contact part was 3 to 8 times the whole measured field.", "The remaining notes are on the crystal's structure and ground state.", "Its Eu has a moment of about 6 μB, which marks it as trivalent, or nearly so. The real trivalent ion has no moment in its ground state, since its orbital moment, which is left out here, cancels its spin. r²SCAN also puts its one empty majority-spin 4f level at or just above the Fermi level, which closes any real gap or makes it far too narrow.", "The magnetic order is undecided, since the lowest states are too close to rank with confidence."]}, "run_times": {"this_property": ["r²SCAN single point with electric field gradients (18 atoms, 192 k-points, spin-polarised): 5.2 min on 16 vCPUs (Intel Xeon)."]}}